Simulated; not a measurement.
{"formula": "CdMn2Cl6", "space_group": "P-31m", "property": "refractive index and optical absorption", "method": {"name": "r²SCAN+U+rVV10 by independent particles, moved to HSE06's gap, without excitons, local fields, phonons or spin–orbit coupling", "program": "dft", "known_error": "We have no test on magnets, and in our tests on 54 other crystals with direct gaps over 1.2 eV, it missed the refractive index measured below the gap by 3% on average."}, "notes": ["In a magnet one shift for all transitions is crude, and those within an ion's own shell, which colour many such crystals, are missing. Local fields would lower the index and the absorption most for light polarised perpendicular to its layers. In our tests on four layered semiconductors, that index less the one within the layers was 0.2 to 0.6 too high, so a large birefringence may be half the real one, and a small one many times too small or of the wrong sign.", "The onsets share the error of HSE06's gap. We have no test on such salts of divalent manganese, and in our tests on ten ionic halides without moments, to which it gave 4 to 6 eV, HSE06 was 1.1 to 2.6 eV narrower than the measured band gap.", "The remaining notes are on the crystal's structure and ground state.", "In our tests on five chlorides and bromides, the gap in r²SCAN with a U was up to 1.5 eV too narrow.", "r²SCAN+U+rVV10 can choose the wrong magnetic order, or give one to a crystal that really has none."], "caution": "The crystal's structure or ground state is in some doubt; see the notes after the results.", "values": {"refractive_index_at_long_wavelengths": 1.83, "electronic_permittivity": 3.34, "refractive_index_at_589_nm": 1.86, "refractive_index_at_589_nm_by_polarisation": {"across c": 1.88, "along c": 1.82}, "birefringence_at_long_wavelengths": 0.048, "birefringence_at_589_nm": 0.051, "abbe_number": 40, "onset_of_direct_absorption_at_1_per_μm_eV": 5.54, "onset_above_band_gap_eV": 0.8, "onset_of_direct_absorption_at_10_per_μm_eV": 6.19, "direct_absorption_at_589_nm_per_μm": 0, "efficiency_of_an_ideal_solar_cell_0.5_μm_thick_by_direct_absorption_percent": 0.0}, "structure": {"cell": {"a": 6.473, "c": 5.822}, "sites": [["Cd", "1a", 0, 0, 0], ["Mn", "2c", "1/3", "2/3", 0], ["Cl", "6k", 0.3431, 0, 0.2418]], "relaxed_in": "r²SCAN+U+rVV10 (U = 1.7 eV on Mn)", "starting_structure": "a calculated one, made by putting other elements into a structure from the Materials Project or the Crystallography Open Database and relaxing it with the learned potential PET-OMat"}, "ground_state": {"method": "r²SCAN+U+rVV10", "program": "dft", "energy_above_hull_meV_per_atom": 4, "magnetic_order": "antiferromagnetic", "kind_of_order_is_decided_in_this_method": false}, "notes_on_the_results": {"notes": ["Every transition is moved up by 0.79 eV, which makes the least direct gap 4.75 eV, as in HSE06. That is also its band gap.", "The transition across r²SCAN+U+rVV10's least direct gap is forbidden or nearly so: its Kane energy 2|p|²/m is under 0.01 eV. The first transition at that point whose mean Kane energy is 1 eV or more lies 0.94 eV higher.", "Direct absorption that is under 1 per μm, but can still matter in a thick piece, begins at the least direct gap of 4.75 eV.", "The polarisations' onsets lie close together: their spread, from where one reaches 1 per μm to where all do, is 0.08 eV.", "Up to 12 eV, the mean ε₂, smoothed by 0.1 eV, has peaks of 3.5 at 7.2 eV, 4.7 at 9.6 eV and 4.4 at 10.7 eV.", "The remaining notes are on the crystal's structure and ground state.", "The magnetic order is undecided, since the lowest states are too close to rank with confidence.", "The gap depends on the order: in r²SCAN+U+rVV10 and on the same k-points, another state, with a net moment of 10.0 μB per formula unit, has a gap that is 0.12 eV narrower."]}, "run_times": {"this_property": ["HSE06 single point with band energies (18 atoms, 18 k-points, bands at 4 k-points, spin-polarised): 53 s on 16 vCPUs (AMD EPYC).", "r²SCAN+U+rVV10 single point with independent-particle optics (18 atoms, 144 k-points, 190 bands, k·p interpolation between the k-points, spin-polarised): 3.2 min on 16 vCPUs (Intel Xeon).", "r²SCAN+U+rVV10 single point with independent-particle optics (18 atoms, 144 k-points, 1 k-point for the optics, 60 empty bands, spin-polarised): 45 s on 16 vCPUs (Intel Xeon).", "Together these used 77 vCPU-minutes."]}}